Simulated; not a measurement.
{"formula": "Hf2ZrCoCu2Al3", "space_group": "Amm2", "property": "optical response and colour of a metal", "method": {"name": "r²SCAN", "program": "dft", "known_error": "In our tests on 21 metals, its reflectance near 633 nm missed the measured one by 4 percentage points in the median, but by 19 to 28 in copper, TiN and AuAl₂, and in an earlier test by 38 in VN."}, "notes": ["The spectrum is that of independent particles, without local fields or spin–orbit coupling. The free electrons' damping isn't calculated, but taken as 0.1 eV. The transitions between bands are smeared by 0.1 eV, and their lifetimes, which would smooth peaks and dips, are left out.", "A reflectance is a flat surface's at normal incidence, and the colour is that of its mirror reflection in daylight. They and ε are means over polarisations. The film is free-standing and has that mean ε, and the sunlight is AM1.5G. The sphere is far smaller than the wavelength, and a value for a range is a mean over photon energy.", "r²SCAN puts the filled d bands of Cu too high, so any transitions from them begin too low, in a true metal by some tenths of an eV.", "The lowest plasmon is taken as the first energy at which ε₁ rises through zero with an ε₂ under 2, or under 5 if that zero is sharp. The strongest peak of energy loss can lie far higher. Over 8 eV ε₁ often grazes zero, so the plasmon can be many eV wide, and another zero could have counted. Its energy hasn't been tested against measurement.", "The remaining notes are on the crystal's structure and ground state.", "r²SCAN puts the magnetic metals Cr, Fe and Co too low in energy beside many of their compounds, so one that has been made can seem unstable, most of all where that element is among its competing phases."], "structure": {"cell": {"a": 4.012, "b": 11.172, "c": 6.398}, "sites": [["Hf", "4d", 0, 0.2032, 0], ["Zr", "2a", 0, 0, 0.3894], ["Co", "2a", 0, 0, 0.8017], ["Cu", "4e", 0.5, 0.1685, 0.2963], ["Al", "2b", 0.5, 0, 0.0391], ["Al", "4e", 0.5, 0.1205, 0.6764]], "relaxed_in": "r²SCAN", "starting_structure": "a calculated one from the Open Quantum Materials Database"}, "values": {"unscreened_plasma_energy_of_free_electrons_eV": 2.85, "least_unscreened_plasma_energy_over_polarisations_eV": 2.44, "polarisation_of_plasmon_and_onset": "along a", "lowest_plasmon_eV": 16.4, "interband_onset_eV": null, "reflectance_percent": {"450 nm": 50, "550 nm": 50, "633 nm": 54, "650 nm": 55}, "permittivity_at_633_nm": {"ε1": -0.37, "ε2": 21}, "interband_ε2": {"0.5 eV": 60, "0.75 eV": 38, "1 eV": 35, "1.25 eV": 26, "1.5 eV": 24, "2 eV": 20, "3 eV": 15, "5 eV": 8.2}, "plasmonic_quality_−ε1/ε2_at_633_nm": 0.02, "colour_CIELAB": {"L*": 76, "a*": 1, "b*": 1, "C*": 1}, "sunlight_absorbed_by_an_opaque_piece_percent": 45, "daylight_through_a_10_nm_film_percent": 24, "width_of_hyperbolic_range_eV": 0.0, "absorption_of_a_small_sphere_in_water_um2_per_um3": {"400 to 700 nm": 14, "700 to 1350 nm": 5.2}, "mean_interband_ε2_from_800_to_2500_nm": 34}, "ground_state": {"method": "r²SCAN", "program": "dft", "energy_above_hull_meV_per_atom": 2, "magnetic_order": "none"}, "notes_on_the_results": {"notes": ["The free electrons' plasma energy is 2.85 eV (3.5 along a, 2.5 along b and 2.4 along c). The plasmon is given for light polarised along a, where the crystal conducts best. That polarisation's ε₁ first rises through zero at 1.23 eV, but with an ε₂ of 15 that is too damped to count as a plasmon. The lowest zero that is sharp, or has little loss, is the plasmon at 16.40 eV.", "For light polarised along a, the ε₂ of the transitions between bands is already over 1 at 0.3 eV, the lowest energy that is looked at, so no onset is given. A clear window, in which it stays under 1 just above the plasmon, is looked for only where the plasmon lies under 5 eV.", "At 633 nm, by axis, ε is 2.1 + 16i along a, −3.0 + 22i along b and −0.30 + 25i along c. Depending on the polarisation, it reflects 47% along a, 58% along b and 58% along c, a contrast of 11 points.", "The absorption of a small sphere of it in water has no strong, clear peak between 0.5 and 5 eV, but rises to 56 μm² per μm³ by 5 eV. The sphere's plasmon needs ε₁ near −3.5 and a small ε₂.", "From 2.52 eV to 4.22 eV, ε₁ is negative for one polarisation and positive for another, and that is the widest of several such stretches. But to count as hyperbolic it has to be larger in size than ε₂ in both, and no such range is 0.05 eV wide. Within that stretch it comes nearest at 3.58 eV, where ε is 3.1 + 11i along a, −2.9 + 10i along b and −2.9 + 11i along c."]}, "run_times": {"this_property": ["r²SCAN single point with independent-particle optics (9 atoms, 420 k-points, 64 empty bands, k·p interpolation between the k-points): 43 min on 4 vCPUs (AMD EPYC)."]}}